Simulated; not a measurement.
{"film": "amorphous In–Ga–Zn oxide (In:Ga:Zn = 4:2:3)", "defect": "one added H", "method": "Plane-wave PAW DFT in VASP 6.6.1, with the potentials In_d, Ga_d_GW, Zn, O and H, at 450 eV, in a periodic amorphous cell of about 72 metal atoms, made self-consistent at the one k-point (¼, ¼, ¼). Each run begins with a rough one in PBEsol, which in a charged cell gives a BRMIX warning, as it starts from neutral atoms. Every run is a single point at a structure that r²SCAN relaxed in our DFT code, in a cell that a learned potential had quenched. A defect's structure is a minimum from a search about one site. It needn't be the lowest there, nor its charge the stable one. The cell has one defect for about 100 O, and a uniform background cancels any charge. Its O are matched to the perfect film's by the least movement, which also names any vacant site, and a distance from the defect is from the nearest of that site and its H. r²SCAN and LAK are meta-GGAs, and HSE06 is a screened hybrid. A quadrupole coupling, as NMR sees it, is C_Q = eQV_zz/h, where V_zz is the largest principal value in size of the electric field gradient at the nucleus, with the atoms at rest and no spin. η is that tensor's asymmetry, from 0 to 1, and near 1 the sign of C_Q means little. Q is 2.85783 for ²H, −25.58 for ¹⁷O, 772 for ¹¹⁵In, 107 for ⁷¹Ga and 122 for ⁶⁷Zn, in mb (Pyykkö, Mol. Phys. 116, 1328, 2018), the last good to 8%. The cores are frozen, so their polarisation is left out. The atoms described are any H, any hydroxyl's O, the nearest metal to any H on metal and, where electrons are trapped, the nearby metal or pair of metals whose spheres gain most s electrons in r²SCAN. Beside an H, those must also match the metals that hold the electrons in our DFT code. If that leaves no O or no metal, the most changed one is added, which is that within 4 Å whose 1s level the defect moves most, up or down. In, Ga and Zn count as bonded to O within 2.65, 2.35 and 2.5 Å, and to H within 2.45, 2.2 and 2.25, and H to O within 1.3.", "film's_making": "The film is modelled by 6 cubic, periodic and stoichiometric cells of 168 atoms, with no surface and no hydrogen of their own. A learned potential cooled each from a melt, at 10 K/ps from 1,900 to 700 K, at no pressure. 2 more of this film's cells were dropped for beginning to crystallise. r²SCAN relaxed the cells to zero pressure, though a cube keeps a shear stress of about 1 GPa, and aged them: it put a vacancy (neutral, and +2) or a proton at each O, or a hydride beside each metal atom, relaxed, undid that and relaxed again, and kept any form that was over 0.04 eV lower with no O–O or metal–metal bond. A wider search can still find lower ones. A sputtered or ALD film isn't made so, and its structure may differ.", "known_errors": "Against PySCF's r²SCAN with all electrons in 11 small molecules, the gradients at In, Ga and Zn were on average 10 to 12% too small with the usual potentials, and 2 to 4% with semicore ones, which free the next s and p shells. With either they were about 4% too small at O, and 3% too large at H. In four cells of amorphous InGaZnO₄, semicore potentials raised In's by 10%, Ga's by 9% and Zn's by 4%. No value here is corrected for that. In five defects' cells with the usual potentials, a cutoff of 600 eV or four k-points moved an element's in r²SCAN by under 1% on average. No larger cell was tried, and no second code has repeated a film.", "lab_check": "Against seven measured couplings of Zn, Ga and O in crystalline oxides and hydroxides, r²SCAN's median miss was 20%, which misses our bar of 15%, LAK's 20% and HSE06's 18%. r²SCAN's were 20 to 26% too small at three Ga, 43% at the one Zn, and up to 17% too large at three O. With semicore potentials, which we tried afterwards, its median miss was 18%. We found none at In or H, or in a film.", "series": "Quadrupole couplings: added H atoms in amorphous In–Ga–Zn oxide (In:Ga:Zn = 4:2:3)", "cell": {"name": "cell 2, site 113", "atoms_with_no_defect": "In32 Ga16 Zn24 O96", "side_Å": 12.93, "film's_density_g/cm³": 6.04}, "charge": "+1", "hydrogen_is": "a hydroxyl", "atoms_within_4_Å_of_the_defect_or_described_below,_by_their_numbers_in_this_cell,_xyz_in_Å": "H 168: 0.00 0.00 0.00; O 109: -0.09 0.91 -0.40; O 87: 0.15 -1.69 0.67; O 113: -1.94 -1.14 -1.15; In 27: 1.77 1.82 0.42; In 14: -2.37 0.82 -0.79; O 136: 1.31 0.80 2.17; In 16: 0.65 0.74 -2.52; O 121: 1.45 -1.26 -1.96; Ga 44: 0.80 -2.54 -0.84; In 9: 1.71 -1.26 2.09; In 15: -1.96 -2.28 0.62; O 149: 2.49 1.29 -1.51; O 155: 3.16 -0.99 0.56; O 112: -1.46 1.76 -2.56; O 95: -3.03 1.52 0.99; Zn 48: -1.83 2.84 1.62; O 94: -0.51 -3.43 -1.80; In 26: 3.47 -0.81 -1.71; In 3: -1.56 -1.96 -3.07", "nuclei": [{"nucleus": "²H of atom 168", "is": "a hydroxyl's H", "neighbours_(and_how_many_O_each_metal_has)": "nearest O at 0.995 and 1.82 Å; its O has In at 2.23 Å (5 O), In at 2.26 Å (6 O), In at 2.31 Å (5 O)", "C_Q_MHz": {"r²SCAN": 0.207, "LAK": 0.206, "HSE06": 0.208}, "η": {"r²SCAN": 0.06, "LAK": 0.06, "HSE06": 0.06}}, {"nucleus": "¹⁷O of atom 109", "is": "a hydroxyl's O", "neighbours_(and_how_many_O_each_metal_has)": "In at 2.23 Å (5 O), In at 2.26 Å (6 O), In at 2.31 Å (5 O); H at 0.995 Å", "from_the_defect_Å": 1.0, "in_the_perfect_film": "In at 2.08 Å (5 O), In at 2.11 Å (6 O), In at 2.15 Å (5 O)", "moved_from_there_Å": 0.45, "in_the_perfect_film_in_r²SCAN": {"C_Q_MHz": 5.34, "η": 0.23}, "C_Q_MHz": {"r²SCAN": -4.43, "LAK": -4.78, "HSE06": -4.4}, "η": {"r²SCAN": 0.32, "LAK": 0.25, "HSE06": 0.36}}, {"nucleus": "¹¹⁵In of atom 16", "is": "the most changed metal within 4 Å", "neighbours": "O at 2.07, 2.17, 2.18, 2.23, 2.26 and 2.35 Å; nearest metal Zn at 3.17 Å", "from_the_defect_Å": 2.71, "in_the_perfect_film": "O at 2.08, 2.11, 2.20, 2.21, 2.25 and 2.40 Å; nearest metal Zn at 3.20 Å", "moved_from_there_Å": 0.05, "in_the_perfect_film_in_r²SCAN": {"C_Q_MHz": -251, "η": 0.27}, "C_Q_MHz": {"r²SCAN": 194, "LAK": 192, "HSE06": 204}, "η": {"r²SCAN": 0.93, "LAK": 0.92, "HSE06": 0.94}}], "other_atoms_within_4_Å": {"columns": "the atom (and its neighbours), its distance from the defect in Å, C_Q in MHz in the perfect film in r²SCAN, the same here in r²SCAN, LAK and HSE06, and η here in r²SCAN", "rows": ["O 87 (In2Ga) 1.83 6.28 4.42 4.14 4.60 0.26", "O 113 (In3) 2.53 5.77 5.72 5.34 5.99 0.30", "In 27 (5 O) 2.58 296 233 228 243 0.88", "In 14 (5 O) 2.63 -158 233 230 248 0.94", "O 136 (In3) 2.65 5.67 5.73 5.25 6.07 0.30", "O 121 (In2GaZn) 2.75 -2.57 -2.46 -2.34 -2.56 0.90", "Ga 44 (4 O) 2.79 6.6 -4.9 -4.9 -5.0 0.49", "In 9 (5 O) 2.98 -91 145 144 155 0.81", "In 15 (5 O) 3.08 -162 -162 -161 -171 0.51", "O 149 (In4) 3.19 2.44 2.86 2.65 3.03 0.49", "O 155 (In3Zn) 3.36 -2.40 -2.47 -2.28 -2.63 0.57", "O 112 (In3Ga) 3.44 2.78 2.33 2.24 2.38 0.40", "O 95 (InZn2) 3.53 3.92 4.18 3.88 4.39 0.56", "Zn 48 (4 O) 3.75 -32.6 -31.7 -31.9 -33.1 0.67", "O 94 (InGa2) 3.90 4.72 4.79 4.47 5.00 0.44", "In 26 (6 O) 3.95 -152 -168 -168 -174 0.02", "In 3 (6 O) 3.96 203 193 193 202 0.81"]}, "run_times": ["r²SCAN ground state, with core levels and field gradients, in VASP, 2 runs (168 to 169 atoms): 508 to 642 s each on 16 vCPUs (Intel Xeon).", "LAK ground state, with core levels and field gradients, in VASP (169 atoms): 1,197 s on 16 vCPUs (AMD EPYC).", "HSE06 ground state, with core levels and field gradients, in VASP (169 atoms): 2,646 s on 16 vCPUs (AMD EPYC)."]}